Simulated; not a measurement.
{"formula": "Tl2B2Se7", "space_group": "C2/c", "property": "band gap", "method": {"name": "HSE06, without phonons or spin–orbit coupling, but for the values that name the coupling", "program": "dft", "known_error": "In our tests on 150 semiconductors to which it gave 1 to 4 eV, HSE06 missed the measured gap by 0.3 eV on average, and was up to about 1 eV too narrow in ionic ones."}, "notes": ["HSE06's band edges were sought on its k-mesh, at points where the ground state's bands lie at or near their edges, and where its own levels pointed to a narrower gap. So a place that symmetry doesn't fix is usually taken from those bands, and is only rough.", "The change that spin–orbit coupling makes to the gap is from HSE06 made self-consistent with it.", "In our tests on 16 gaps under 4 eV, HSE06 with the coupling was 0.2 eV narrower than measured on average, and it can be 1 eV narrower in an ionic crystal.", "Coordinates of k are in the reciprocal axes of the conventional cell."], "values": {"band_gap_eV": 2.04, "gap_type": "indirect", "valence_top_at": "near k = (0.33, 0, 0.33)", "conduction_bottom_at": "Γ", "least_direct_gap_eV": 2.1, "least_direct_gap_at": "Γ", "band_gap_with_spin_orbit_eV": 1.98, "least_direct_gap_with_spin_orbit_eV": 2.04}, "structure": {"cell": {"a": 15.244, "b": 7.081, "c": 11.913, "beta": 119.24}, "sites": [["Tl", "8f", 0.1064, 0.2257, 0.0276], ["B", "8f", 0.1163, 0.2778, 0.3497], ["Se", "4e", 0, 0.4657, 0.25], ["Se", "8f", 0.0839, 0.0143, 0.2685], ["Se", "8f", 0.1283, 0.301, 0.5275], ["Se", "8f", 0.2316, 0.3891, 0.3301]], "relaxed_in": "r²SCAN+rVV10", "starting_structure": "a measured one from the Crystallography Open Database"}, "ground_state": {"method": "r²SCAN+rVV10", "program": "dft", "energy_above_hull_meV_per_atom": 0, "band_gap_eV": 1.48, "band_gap_with_spin_orbit_eV": 1.44, "magnetic_order": "none"}, "run_times": {"this_property": ["HSE06 single point with band energies (22 atoms, 30 k-points, bands at 6 k-points): 40 s on 32 vCPUs (AMD EPYC).", "HSE06 single point with band energies (22 atoms, 12 k-points, bands at 2 k-points): 29 s on 16 vCPUs (AMD EPYC).", "HSE06+SOC single point with band energies (22 atoms, 12 k-points, bands at 2 k-points): 2.6 min on 32 vCPUs (AMD EPYC).", "Together these used 1.9 vCPU-hours."]}}